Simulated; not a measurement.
{"formula": "W3MoSe8", "space_group": "P-6m2", "property": "barrier to an ion's migration", "of": {"ion": "Se", "charge": -2, "mechanism": "interstitial", "path": "the easiest"}, "method": {"name": "a search for hops in the learned potential PET-MAD, which gave no path to be calculated in r²SCAN+rVV10", "program": "UPET 0.3.1 and ASE 3.30", "known_error": "For insulators' own interstitials we have compared only four barriers with measurements, and plain r²SCAN was 0.2 to 0.4 eV too low for F in three fluorites, and 0.06 for Ag in AgBr."}, "notes": ["Within one search, any second potential only recalculates the energies, with no atom moved, and its figures aren't given here.", "The values leave out spin–orbit coupling."], "caution": "The crystal's structure or ground state is in some doubt; see the notes after the results.", "structure": {"cell": {"a": 3.301, "c": 26.27}, "sites": [["W", "1a", 0, 0, 0], ["W", "2h", "1/3", "2/3", 0.2502], ["Mo", "1b", 0, 0, 0.5], ["Se", "2g", 0, 0, 0.1868], ["Se", "2g", 0, 0, 0.3136], ["Se", "2h", "1/3", "2/3", 0.0634], ["Se", "2h", "1/3", "2/3", 0.4369]], "relaxed_in": "r²SCAN+rVV10", "starting_structure": "a calculated one from the Alexandria database"}, "values": {"barrier_eV": null}, "ground_state": {"method": "r²SCAN+rVV10", "program": "dft", "energy_above_hull_meV_per_atom": 1, "magnetic_order": "none"}, "notes_on_the_results": {"notes": ["No barrier is given, since in the learned potential PET-MAD the atoms round the interstitial rearrange too far for it to be followed from site to site. That rests on structures that the potential relaxed and DFT didn't.", "The remaining notes are on the crystal's structure and ground state.", "The crystal's relaxation began in space group P3m1 with 12 atoms in the primitive cell, and ended within 0.03 Å of the higher symmetry of space group P-6m2.", "At its size, the gap in r²SCAN+rVV10 is typically 20 to 40% too narrow, by our tests, and can be under half the real one."]}, "run_times": {"this_property": ["The learned potential PET-MAD, relaxations and nudged elastic bands for an interstitial's hops, unfinished (109 atoms): 4.1 min on 16 vCPUs (AMD EPYC)."]}}